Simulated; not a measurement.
{"title": "Selective deposition: HfCp(NMe₂)₃ [(cyclopentadienyl)tris(dimethylamido)hafnium] on a layer of the inhibitor Si(nPr)Cl₃ [trichloro(propyl)silane] on bare Cu(111)", "layer": {"each_molecule_binds_by": "Si(nPr)Cl₃ → SiC₃H₇Cl₂* + Cl*", "molecules_in_the_full_cell": 3, "molecules_per_nm2": 2.0, "note": "The layer is taken as given here, whether or not it would form and last at a process's temperature."}, "notation": "A star marks what is bound to the surface, and an inhibitor's group is written as its formula in square brackets.", "series": [{"series": "Selective deposition: HfCp(NMe₂)₃ [(cyclopentadienyl)tris(dimethylamido)hafnium] on a layer of Si(nPr)Cl₃ [trichloro(propyl)silane] on each surface", "what_changes": "the surface"}, {"series": "Selective deposition: each precursor on a layer of Si(nPr)Cl₃ [trichloro(propyl)silane] on bare Cu(111)", "what_changes": "the precursor"}, {"series": "Selective deposition: HfCp(NMe₂)₃ [(cyclopentadienyl)tris(dimethylamido)hafnium] on a layer of each inhibitor on bare Cu(111)", "what_changes": "the inhibitor"}], "method": {"slab": "The slab was cut from the bulk crystal, with 4 atomic layers. The lowest 2 are held at the bulk's places. Its pattern was then repeated in a wider cell. Learned potentials proposed the layer's packing. For this record DFT relaxed all but the 54 held atoms of the slab's 150 (Cu₁₀₈Si₃C₉H₂₁Cl₉), in a periodic cell of 13.08 by 13.08 Å at 120° (1.48 nm²) that is 30 Å high. Those atoms and that height are the full layer's.", "dft": "Plane-wave PAW DFT, with a cutoff of 510 eV (around which the plane waves fade out), a 2×2 mesh of k-points shifted from Γ by 0.5 and 0.5 of a step, Gaussian smearing of 0.2 eV and a dipole correction. Each gas is one molecule in a box, at the same cutoff. Structures were converged on r²SCAN+rVV10's own forces, to 0.05 eV/Å, or at worst 0.1, unless a doubt says otherwise, by our optimiser, in which a learned potential only chooses the next point. Each energy is then a single point with a search for lower electronic states, magnetic ones included. The values in optB88-vdW and rev-vdW-DF2 are such single points on r²SCAN+rVV10's structures, and not those methods' own minima or saddles.", "search": "The structures were proposed by the potential PET-MAD (PET-MAD-S 1.6, learned from r²SCAN without spin), with D3(BJ) added. For binding, the whole precursor was dropped on the layer from up to 30 starts, and the lowest were briefly annealed with the layer. A reaction's own start counts as bound too, unless the potential's way in to it has a hump that would hinder it. A lower start behind such a hump is noted, or listed as a reaction if it binds by over 1.8 eV. Each search's energies count from the lowest, in DFT, of a few forms of the layer alone, among them any lower one that it had itself made. These reactions were searched, unless a note says otherwise: the sort that is fastest on the clean face and up to two others, at the roomiest places that the layer leaves, and the likeliest of a few sorts of attack on the inhibitor. For each, the precursor was lowered into the layer from up to 30 starts, held with its bonds half made, and annealed. The lowest structures were climbed to saddles, or scanned along those bonds. Where the top was low, the precursor was also drawn back out by stages, to look for a higher point on its way in. DFT then converged the best path's top and its products, but didn't follow the path between them. A saddle has a negative curvature in DFT along the reacting bonds, and may have soft unstable motions besides. Where none was reached, the top is a structure that springs held, without the springs' energy, which can lie above or below the true saddle. Where the way in has a top too, the values are for the one whose free energy at 500 K is estimated to be higher, and each rate takes whichever is higher by its own method and temperature. A second learned potential also annealed some of the best structures, and its structure is used where DFT found that clearly lower. A lower pose or path, or another reaction altogether, may exist.", "warnings": "The optimiser's points go through the program's interface for dynamics, which can warn of a trajectory's energy whenever the search jumps to an unrelated structure. A real change of electronic state at a given structure shows against its single point, and is then listed as a doubt.", "states": "All of these are r²SCAN+rVV10's, unless a key names another method. An atom's number is its place in the cell, and a bonded neighbour is any atom within about 1.3 times the sum of the covalent radii, which at a saddle can be a mere contact. Energies count from the surface before the step, with any arriving gas far away. The dipole is the whole cell's, and is positive where its positive end is on top. The room above a site is the mean distance to the inhibitors' nearest heavy atom from points 1.5, 3 and 4.5 Å above it, each counted up to 6 Å. Positions are those of the precursor and the atoms that hold it, with the vacuum along +z.", "rates": "Rates are by transition-state theory, from each named method's energies on r²SCAN+rVV10's structures, with a value for each temperature. The spread is the range of the methods' logarithms. rev-vdW-DF2 and optB88-vdW are close kin, so their agreement shows little. Gases are ideal, with their translation, rigid rotation, symmetry number and spin. Estimated vibrations come from a rule of ours, which turns a gas's rigid motions into soft vibrations and is fitted to calculated ones, so their prefactors are only typical ones. On 919 calculated states, most of them outside that fit, it misses the free energy's thermal part by 12% on average (about 13-fold in a rate at 280 °C), and by far more with bulky ligands, so it's shifted to match a like calculated state where there is one. For a bulky precursor that is bonded or reacting on an insulator's layer, that shift instead comes from fits of ours to how tightly its structure is held, made on about 4,000 calculated states. With each face left out in turn, they miss those states' thermal part by 5% on average (about threefold in a rate at 250 °C). They're less sure in the most crowded states, and at a top that is no saddle. On a conductor's layer the same fits are used, and are less sure, since they were made on insulators. They're corrected there by half of their mean miss on the clean face, for that precursor or else for others. Every site is taken to cover 0.2 nm², to match the calculated one, to ignore its neighbours and to trap each molecule that strikes it while it's empty. Desorption follows from that by detailed balance. “At once” marks a constant over kT/h, about 10¹³ s⁻¹, where this theory fails and no spread is given. A reaction's rate is how fast an unreacted site is converted for good, if that were its only reaction. A product can fall back until its by-product leaves, or until a further step uses it up, which is assumed to take a second. Only the time that a site spends unreacted is counted, so a rate can exceed that step's. An H atom that splits off an arriving molecule on a metal is assumed not to return. The rate includes the wait for a molecule, so it can't exceed the collisions, and methods that all reach that limit may still differ on the barrier. Tunnelling, other conformers and a weakly bound molecule's free gliding are left out, so the spread isn't the whole error. These are single steps on an ideal face, and not rates of growth."}, "known_errors": ["This method's transition states missed our check against measurements: r²SCAN+rVV10 put 18 of 19, mostly of small molecules on silicon and metals, lower against the gas than experiments do, and was off by 0.38 eV on average (76% of their mean size, or 3.7 decades in a rate at 250 °C), and rev-vdW-DF2 by 0.30 eV (59%). A second check judged r²SCAN+rVV10's mean errors by pass marks that we fixed beforehand. Its measurements are mostly of small molecules, and its desorptions mostly of weakly bound ones, near 200 K. The 55 free-energy barriers to desorption from metals were 22% off, mostly too high, which passes, but is no better than guessing one value for all (rev-vdW-DF2 was 30% off, mostly too low, and misses). Without Au and Ag r²SCAN+rVV10's error is 32%, which would miss. The 31 on bare oxides and graphite were 18% off, which passes (rev-vdW-DF2 was 29% off, and misses). The 20 prefactors of desorption were 1.5 decades off, mostly too high, which only just passes, but is no better than guessing one value for all. The 16 free-energy barriers to a first reaction on metals were 26% off, mostly too low, which misses (rev-vdW-DF2 was 26% off, mostly too low, and misses). The 14 free-energy barriers to a layer's decomposition on metals were 51% off, mostly too high, which misses, and is no better than guessing one value for all (rev-vdW-DF2 was 50% off, and misses). The worst was four times too high, in a perfect layer that left its fragments no free site, and 3 more layers gave no value. The 10 chances that a precursor reacts at a collision were 4.2 decades off, too high in 8, which misses, and is no better than guessing one value for all (rev-vdW-DF2 was 4.0 decades off, too high in 8, and misses). About half of those references are our estimates from the dose that saturates a face, whereas the calculation is for its best site. The 12 chances that H₂ or CH₄ reacts at a collision with a metal were 1.6 decades off, too high in 12, which passes (rev-vdW-DF2 was 1.0 decades off, too high in 10, and passes). The 43 full layers' densities were 27% off, which misses. On metals the outcome was right for 42 of 43 molecules that react on heating, and 18 of 27 that leave whole, which misses. Another 5 of its slowest cases hadn't ended. No rate was checked for a precursor of Mo, Ru or Hf, on a native oxide, or for any precursor on a layer.", "The layer is one packing in a small periodic cell, on an ideal slab, and a missing molecule repeats in every cell. A real layer has a range of gaps, and boundaries and dirt, and can spread aside to make room. A co-reactant can also change it, as by hydrolysing a silane's remaining ligands. So these numbers don't say whether a real film grows. No barrier in a layer has been checked against a measurement.", "Forty cases on layers were searched again, from another seed and with twice the effort. In r²SCAN+rVV10, 76 bound states moved by 0.06 eV on average (5% of the binding), and three were lower by 0.2 to 0.9 eV. 126 reactions' tops moved by 0.15 eV (13% of their mean distance from the gas's level): 12 were lower by 0.2 to 1.3 eV, and 14 higher by 0.2 to 1.0. So the fastest rate at 250 °C moved over a hundredfold on 17 of 75 faces. Both searches share their potentials and their rules for sites, and can miss the same path.", "Outside the rates, energies are electronic ones, extrapolated to no smearing, with no zero-point, thermal or entropy terms and no spin–orbit coupling. They hold for this slab and coverage, and the slab's size wasn't varied for this case.", "These are calculated steps on ideal slabs, and no forecast of whether or where a film grows, even where the methods agree. A rule that we built on such steps called 22 of 50 published cases of selective deposition rightly (44%), where always saying “no selectivity” gets 25."], "on_the_full_layer": {"the_layer_alone": {"room_above_the_roomiest_site_Å": 2.3, "work_function_eV": 4.52, "dipole_e_Å": 0.35}, "binding": {"value": {"quantity": "adsorption energy of the whole precursor, which is negative where it binds", "eV": {"r²SCAN+rVV10": -0.85, "optB88-vdW": -1.06, "rev-vdW-DF2": -0.75}, "agreement": "The slab's 3 methods with dispersion agree on the sign, and span 0.31 eV, or 36% of r²SCAN+rVV10's value."}, "held_by": "no bond or hydrogen bond, going by distances", "shortest_distances_Å": {"its H to an inhibitor's Cl": 2.86}, "height_of_its_Hf_above_the_undisturbed_layer's_highest_heavy_atom_Å": 2.4, "bader_charge_of_the_bound_molecule_e": 0.05}, "reactions": [{"sort": "scission of one of its C–H bonds", "outcome": "DFT converged a saddle, which in the learned potential leads from the whole precursor to the products.", "doubts": ["Some of these results are doubtful; see the notes after them."], "values": [{"quantity": "energy of the saddle, from the layer and the gas apart", "eV": {"r²SCAN+rVV10": 0.06, "optB88-vdW": -0.29, "rev-vdW-DF2": 0.12}, "agreement": "The slab's 3 methods with dispersion disagree on the sign, and span 0.41 eV, about a value near zero."}, {"quantity": "barrier, from the bound precursor to the saddle", "eV": {"r²SCAN+rVV10": 0.91, "optB88-vdW": 0.77, "rev-vdW-DF2": 0.87}, "agreement": "The slab's 3 methods with dispersion span 0.14 eV, or 15% of r²SCAN+rVV10's value."}, {"quantity": "that top less the same reaction's on the clean face, each from its own reactants apart, in its own cell and at its own best site, which needn't be the same one", "eV": {"r²SCAN+rVV10": 0.71, "optB88-vdW": 0.24, "rev-vdW-DF2": 0.47}, "agreement": "The slab's 3 methods with dispersion agree on the sign, and span 0.47 eV, or 66% of r²SCAN+rVV10's value."}, {"quantity": "reaction energy with all the products on the surface, from the layer and the gas apart", "eV": {"r²SCAN+rVV10": -0.39, "optB88-vdW": -0.74, "rev-vdW-DF2": -0.36}, "agreement": "The slab's 3 methods with dispersion agree on the sign, and span 0.38 eV, or 97% of r²SCAN+rVV10's value."}], "states": [{"state": "the reaction's top", "energy_eV": 0.06, "lengths_Å": {"C173–H177": 1.78, "H177–Cu96": 1.76, "C173–Cu96": 3.22}, "height_of_its_Hf_above_the_undisturbed_layer's_highest_heavy_atom_Å": 0.7, "bonded_neighbours_Å": {"Cu96": "H177 1.76, 9 Cu at 2.47 to 2.55", "C173": "H178 1.09, H179 1.09, N172 1.32", "H177": "Cu101 1.72, Cu96 1.76"}, "bader_charges_e": {"Cu96": 0.07, "C173": 0.61, "H177": -0.23}, "work_function_eV": 3.73, "dipole_e_Å": 1.0}, {"state": "the products on the surface", "energy_eV": -0.39, "lengths_Å": {"C173–H177": 3.47, "H177–Cu96": 1.72, "C173–Cu96": 4.18}, "height_of_its_Hf_above_the_undisturbed_layer's_highest_heavy_atom_Å": 1.5, "bonded_neighbours_Å": {"Cu96": "H177 1.72, 9 Cu at 2.48 to 2.58", "C173": "H178 1.09, H179 1.09, N172 1.28", "H177": "Cu100 1.70, Cu96 1.72, Cu101 1.76"}, "bader_charges_e": {"Cu96": 0.09, "C173": 0.73, "H177": -0.31}, "work_function_eV": 3.16, "dipole_e_Å": 1.46}], "positions_Å": {"the reaction's top": "Cu96 -1.42 10.07 12.15; Cu101 0.71 8.83 12.16; Hf151 -0.54 8.54 17.72; C152 1.30 9.12 19.26; C153 1.81 9.34 17.96; C154 1.93 8.07 17.33; C155 1.49 7.09 18.23; C156 1.09 7.73 19.43; H157 1.08 9.89 20.00; H158 2.07 10.29 17.52; H159 2.31 7.89 16.34; H160 1.45 6.03 18.03; H161 0.69 7.25 20.31; C162 -2.75 9.55 19.74; N163 -1.68 9.82 18.80; C164 -1.30 11.22 18.84; H165 -2.46 9.83 20.77; H166 -3.00 8.49 19.74; H167 -3.65 10.12 19.49; H168 -0.48 11.42 18.13; H169 -0.96 11.52 19.84; H170 -2.14 11.87 18.56; C171 -2.11 10.48 15.69; N172 -0.87 9.71 15.86; C173 0.07 10.04 15.01; H174 -1.91 11.56 15.80; H175 -2.86 10.19 16.42; H176 -2.51 10.31 14.68; H177 -0.33 9.45 13.38; H178 1.03 9.55 15.04; H179 0.04 11.02 14.53; C180 -1.49 5.55 18.61; N181 -1.59 6.85 17.99; C182 -2.91 7.05 17.40; H183 -2.25 5.43 19.39; H184 -0.51 5.41 19.07; H185 -1.64 4.75 17.87; H186 -2.99 8.03 16.91; H187 -3.12 6.30 16.63; H188 -3.70 7.00 18.16"}, "notes_on_the_results": {"doubts": ["Its product has a HfC₁₁H₂₂N₃ with no bond to the face or the layer. Whether that would stay wasn't calculated.", "The search moved inhibitors by up to 3.8 Å across the face, and the energies include that. No barrier to those moves was calculated, so the layer may block more than this shows."]}}, {"sort": "scission of its Hf–NMe₂ bond", "outcome": "DFT converged a saddle.", "doubts": ["Some of these results are doubtful; see the notes after them."], "values": [{"quantity": "energy of the saddle, from the layer and the gas apart", "eV": {"r²SCAN+rVV10": 0.84, "optB88-vdW": 0.46, "rev-vdW-DF2": 0.89}, "agreement": "The slab's 3 methods with dispersion agree on the sign, and span 0.43 eV, or 51% of r²SCAN+rVV10's value."}, {"quantity": "barrier, from the bound precursor to the saddle", "eV": {"r²SCAN+rVV10": 1.69, "optB88-vdW": 1.52, "rev-vdW-DF2": 1.64}, "agreement": "The slab's 3 methods with dispersion span 0.17 eV, or 10% of r²SCAN+rVV10's value."}, {"quantity": "that top less the same reaction's on the clean face, each from its own reactants apart, in its own cell and at its own best site, which needn't be the same one", "eV": {"r²SCAN+rVV10": 1.62, "optB88-vdW": 0.86, "rev-vdW-DF2": 1.09}, "agreement": "The slab's 3 methods with dispersion agree on the sign, and span 0.76 eV, or 47% of r²SCAN+rVV10's value."}, {"quantity": "reaction energy with all the products on the surface, from the layer and the gas apart", "eV": {"r²SCAN+rVV10": -0.29, "optB88-vdW": -0.49, "rev-vdW-DF2": -0.16}, "agreement": "The slab's 3 methods with dispersion agree on the sign, and span 0.33 eV, or 114% of r²SCAN+rVV10's value."}], "states": [{"state": "the reaction's top", "energy_eV": 0.84, "lengths_Å": {"Hf151–N172": 3.05, "N172–Cu82": 2.07}, "height_of_its_Hf_above_the_undisturbed_layer's_highest_heavy_atom_Å": 0.4, "bonded_neighbours_Å": {"Cu82": "N172 2.07, Cu100 2.53, Cu104 2.55, Cu84 2.55, Cu99 2.56, Cu83 2.58, Cu94 2.61", "Hf151": "N163 2.01, N181 2.06, C155 2.47, C154 2.48, C156 2.49, C152 2.54, C153 2.54, C162 2.85, Cl148 2.60", "N172": "C171 1.44, C173 1.44, Cu82 2.07"}, "bader_charges_e": {"Cu82": 0.24, "Hf151": 2.31, "N172": -1.1}, "work_function_eV": 3.9, "dipole_e_Å": 0.85}, {"state": "the products on the surface", "energy_eV": -0.29, "lengths_Å": {"Hf151–N172": 5.52, "N172–Cu82": 2.0}, "height_of_its_Hf_above_the_undisturbed_layer's_highest_heavy_atom_Å": 2.2, "bonded_neighbours_Å": {"Cu82": "N172 2.00, 9 Cu at 2.49 to 2.61", "Hf151": "N163 2.01, N181 2.03, Cl148 2.41, C154 2.48, C155 2.48, C156 2.50, C153 2.53, C152 2.54, C162 2.84", "N172": "C173 1.46, C171 1.47, Cu100 1.99, Cu82 2.00"}, "bader_charges_e": {"Cu82": 0.21, "Hf151": 2.33, "N172": -1.1}, "work_function_eV": 4.09, "dipole_e_Å": 0.71}], "notes_on_the_results": {"doubts": ["Its saddle wasn't followed down to the reactants and the products.", "Its product is a neutral HfC₉H₁₇N₂Cl with no bond to the face or the layer, which could desorb. That wasn't calculated, so its rate isn't that of anything's staying, and leaves out any escape before that product falls back.", "The search moved inhibitors by up to 3.4 Å across the face, and the energies include that. No barrier to those moves was calculated, so the layer may block more than this shows.", "Bonds that the equation doesn't show have changed in the products on the surface (Si137–Cl148 parted), and its energy includes that."]}}, {"sort": "an attack at the Cl that anchors the inhibitor, with a ligand going to the face's Cu", "outcome": "DFT converged a saddle. On the way in between the inhibitors, the potential found no hump that lay above both its own top of the reaction and a level 1.1 eV under the gas.", "doubts": ["Some of these results are doubtful; see the notes after them."], "values": [{"quantity": "energy of the saddle, from the layer and the gas apart", "eV": {"r²SCAN+rVV10": 0.8, "optB88-vdW": 0.49, "rev-vdW-DF2": 0.92}, "agreement": "The slab's 3 methods with dispersion agree on the sign, and span 0.43 eV, or 54% of r²SCAN+rVV10's value."}, {"quantity": "barrier, from the bound precursor to the saddle", "eV": {"r²SCAN+rVV10": 1.65, "optB88-vdW": 1.54, "rev-vdW-DF2": 1.66}, "agreement": "The slab's 3 methods with dispersion span 0.12 eV, or 7% of r²SCAN+rVV10's value."}, {"quantity": "reaction energy with all the products on the surface, from the layer and the gas apart", "eV": {"r²SCAN+rVV10": -0.64, "optB88-vdW": -0.72, "rev-vdW-DF2": -0.44}, "agreement": "The slab's 3 methods with dispersion agree on the sign, and span 0.28 eV, or 44% of r²SCAN+rVV10's value."}], "states": [{"state": "the reaction's top", "energy_eV": 0.8, "lengths_Å": {"Hf151–Cl121": 2.65, "Hf151–N163": 3.35, "N163–Cu91": 2.02}, "height_of_its_Hf_above_the_undisturbed_layer's_highest_heavy_atom_Å": 0.1, "bonded_neighbours_Å": {"Cu91": "N163 2.02, 9 Cu at 2.52 to 2.68", "Cl121": "Si109 2.26, Hf151 2.65", "Hf151": "N181 1.99, N172 2.05, C153 2.48, C154 2.48, C152 2.48, C155 2.49, C156 2.50, C182 2.73, Cl121 2.65", "N163": "C164 1.44, C162 1.45, Cu91 2.02"}, "bader_charges_e": {"Cu91": 0.22, "Cl121": -0.76, "Hf151": 2.3, "N163": -1.08}, "work_function_eV": 3.65, "dipole_e_Å": 1.06}, {"state": "the products on the surface", "energy_eV": -0.64, "lengths_Å": {"Hf151–Cl121": 2.4, "Hf151–N163": 5.79, "N163–Cu91": 1.98}, "height_of_its_Hf_above_the_undisturbed_layer's_highest_heavy_atom_Å": 2.2, "bonded_neighbours_Å": {"Cu91": "N163 1.98, 9 Cu at 2.50 to 2.58", "Cl121": "Hf151 2.40", "Hf151": "N181 2.01, N172 2.03, Cl121 2.40, C153 2.48, C152 2.48, C154 2.50, C156 2.53, C155 2.54, C182 2.82", "N163": "C164 1.46, C162 1.46, Cu91 1.98, Cu90 2.02"}, "bader_charges_e": {"Cu91": 0.2, "Cl121": -0.71, "Hf151": 2.33, "N163": -1.1}, "work_function_eV": 4.08, "dipole_e_Å": 0.7}], "notes_on_the_results": {"doubts": ["Its saddle wasn't followed down to the reactants and the products.", "Its product is a neutral HfC₉H₁₇N₂Cl with no bond to the face or the layer, which could desorb. That wasn't calculated, so its rate isn't that of anything's staying, and leaves out any escape before that product falls back.", "Bonds that the equation doesn't show have changed in the products on the surface (Si109–Cl121 parted), and its energy includes that."]}}], "not_searched": ["The clean face's reaction HfCp(NMe₂)₃ → Hf(NMe₂)₃* + C₅H₅* wasn't searched here."], "rates": {"celsius": [150, 250, 350], "gas_pressure_Pa": 10, "log10_collisions_with_a_site_per_second": [4.1, 4.1, 4.0], "the_whole_molecule": {"vibrations": "estimated", "entropy_of_adsorption_J_per_mol_K_at_250_C_and_1_bar": -215, "desorption": {"log10_prefactor_per_second_at_250_C": 19.1, "arrhenius_activation_energy_eV_at_250_C": {"r²SCAN+rVV10": 0.74, "rev-vdW-DF2": 0.63, "optB88-vdW": 0.95}, "log10_rate_constant_per_second": {"r²SCAN+rVV10": [10.3, 12.0, "at once"], "rev-vdW-DF2": [11.5, 13.0, "at once"], "optB88-vdW": [7.8, 10.0, 11.4], "spread": [3.7, 3.0, null]}}, "log10_share_of_sites_taken_if_it_did_not_react": {"r²SCAN+rVV10": [-6.2, -7.9, -9.1], "rev-vdW-DF2": [-7.4, -8.9, -9.9], "optB88-vdW": [-3.7, -5.9, -7.4], "spread": [3.7, 3.0, 2.5]}}, "reactions": [{"note": "By r²SCAN+rVV10 at 150 °C its H could return within a second, so its rate holds only if that H is carried off.", "vibrations": "estimated", "over_its_transition_state_from_the_bound_molecule": {"log10_prefactor_per_second_at_250_C": 12.3, "arrhenius_activation_energy_eV_at_250_C": {"r²SCAN+rVV10": 0.8, "rev-vdW-DF2": 0.76, "optB88-vdW": 0.65}, "log10_rate_constant_per_second": {"r²SCAN+rVV10": [2.8, 4.6, 5.9], "rev-vdW-DF2": [3.3, 5.1, 6.2], "optB88-vdW": [4.6, 6.1, 7.1], "spread": [1.8, 1.5, 1.2]}}, "log10_reverse_rate_constant_per_second": {"r²SCAN+rVV10": [6.8, 7.9, 8.6], "rev-vdW-DF2": [6.4, 7.6, 8.4], "optB88-vdW": [6.8, 7.9, 8.7], "spread": [0.4, 0.3, 0.3]}, "log10_chance_that_a_colliding_molecule_reacts_before_it_leaves": {"r²SCAN+rVV10": [-7.5, -7.4, -7.3], "rev-vdW-DF2": [-8.2, -8.0, -7.7], "optB88-vdW": [-3.2, -3.9, -4.4], "spread": [5.0, 4.1, 3.3]}, "log10_rate_per_site_per_second_if_it_were_the_only_reaction": {"r²SCAN+rVV10": [-3.4, -3.3, -3.2], "rev-vdW-DF2": [-4.1, -3.9, -3.7], "optB88-vdW": [0.9, 0.1, -0.3], "spread": [5.0, 4.0, 3.4]}}, {"note": "By r²SCAN+rVV10 at 350 °C its product mostly falls back, so its rate rests on the assumed further step, and would be higher if that is quicker.", "vibrations": "estimated", "over_its_transition_state_from_the_bound_molecule": {"log10_prefactor_per_second_at_250_C": 10.7, "log10_rate_constant_per_second": {"r²SCAN+rVV10": [-9.3, -5.5, -2.9], "rev-vdW-DF2": [-8.7, -5.0, -2.5], "optB88-vdW": [-7.2, -3.8, -1.5], "spread": [2.1, 1.7, 1.4]}}, "log10_rate_per_site_per_second_if_it_were_the_only_reaction": {"r²SCAN+rVV10": [-15.5, -13.6, -13.4], "rev-vdW-DF2": [-16.1, -14.4, -14.4], "optB88-vdW": [-11.0, -11.1, -11.8], "spread": [5.1, 3.3, 2.6]}}, {"vibrations": "estimated", "over_its_transition_state_from_the_bound_molecule": {"log10_prefactor_per_second_at_250_C": 11.0, "log10_rate_constant_per_second": {"r²SCAN+rVV10": [-8.4, -4.7, -2.2], "rev-vdW-DF2": [-8.6, -4.8, -2.3], "optB88-vdW": [-7.2, -3.7, -1.3], "spread": [1.4, 1.1, 1.0]}}, "log10_rate_per_site_per_second_if_it_were_the_only_reaction": {"r²SCAN+rVV10": [-14.5, -12.6, -11.4], "rev-vdW-DF2": [-16.0, -13.8, -12.6], "optB88-vdW": [-10.8, -9.7, -10.0], "spread": [5.2, 4.1, 2.6]}}]}}, "on_the_layer_with_one_molecule_missing": {"the_layer_alone": {"room_above_the_roomiest_site_Å": 4.2, "work_function_eV": 4.59, "dipole_e_Å": 0.3}, "binding": {"doubts": ["Some of these results are doubtful; see the notes after them."], "value": {"quantity": "adsorption energy of the whole precursor, which is negative where it binds", "eV": {"r²SCAN+rVV10": -1.52, "optB88-vdW": -1.68, "rev-vdW-DF2": -1.3}, "agreement": "The slab's 3 methods with dispersion agree on the sign, and span 0.38 eV, or 25% of r²SCAN+rVV10's value."}, "held_by": "no bond or hydrogen bond, going by distances", "shortest_distances_Å": {"its C to the face's Cu": 2.46}, "height_of_its_Hf_above_the_undisturbed_layer's_highest_heavy_atom_Å": 0.6, "bader_charge_of_the_bound_molecule_e": 0.17, "notes_on_the_results": {"doubts": ["The search moved inhibitors by up to 2.5 Å across the face, and the energies include that. No barrier to those moves was calculated, so the layer may block more than this shows."]}}, "reactions": [{"sort": "scission of one of its C–H bonds", "equation": "HfCp(NMe₂)₃ → C₁₁H₂₂HfN₃* + H*, by C–H scission", "outcome": "DFT converged a saddle.", "doubts": ["Some of these results are doubtful; see the notes after them."], "values": [{"quantity": "energy of the saddle, from the layer and the gas apart", "eV": {"r²SCAN+rVV10": -0.76, "optB88-vdW": -0.99, "rev-vdW-DF2": -0.58}, "agreement": "The slab's 3 methods with dispersion agree on the sign, and span 0.41 eV, or 54% of r²SCAN+rVV10's value."}, {"quantity": "barrier, from the bound precursor to the saddle", "eV": {"r²SCAN+rVV10": 0.76, "optB88-vdW": 0.7, "rev-vdW-DF2": 0.72}, "agreement": "The slab's 3 methods with dispersion span 0.06 eV, or 8% of r²SCAN+rVV10's value."}, {"quantity": "that top less the same reaction's on the clean face, each from its own reactants apart, in its own cell and at its own best site, which needn't be the same one", "eV": {"r²SCAN+rVV10": -0.12, "optB88-vdW": -0.45, "rev-vdW-DF2": -0.24}, "agreement": "The slab's 3 methods with dispersion agree on the sign, and span 0.33 eV, or 275% of r²SCAN+rVV10's value."}, {"quantity": "reaction energy with all the products on the surface, from the layer and the gas apart", "eV": {"r²SCAN+rVV10": -0.92, "optB88-vdW": -1.11, "rev-vdW-DF2": -0.74}, "agreement": "The slab's 3 methods with dispersion agree on the sign, and span 0.37 eV, or 40% of r²SCAN+rVV10's value."}], "states": [{"state": "the reaction's top", "energy_eV": -0.76, "lengths_Å": {"C159–H163": 1.69, "H163–Cu92": 1.73, "C159–Cu92": 2.81}, "height_of_its_Hf_above_the_undisturbed_layer's_highest_heavy_atom_Å": 0.7, "bonded_neighbours_Å": {"Cu92": "H163 1.73, 9 Cu at 2.48 to 2.55", "C159": "H164 1.08, H165 1.09, N158 1.33", "H163": "Cu92 1.73"}, "bader_charges_e": {"Cu92": 0.07, "C159": 0.56, "H163": -0.22}, "work_function_eV": 3.72, "dipole_e_Å": 1.01}, {"state": "the products on the surface", "energy_eV": -0.92, "lengths_Å": {"C159–H163": 3.41, "H163–Cu92": 1.74, "C159–Cu92": 3.21}, "height_of_its_Hf_above_the_undisturbed_layer's_highest_heavy_atom_Å": 0.6, "bonded_neighbours_Å": {"Cu92": "H163 1.74, 9 Cu at 2.50 to 2.55", "C159": "H164 1.09, H165 1.09, N158 1.28", "H163": "Cu93 1.69, Cu97 1.73, Cu92 1.74"}, "bader_charges_e": {"Cu92": 0.07, "C159": 0.69, "H163": -0.31}, "work_function_eV": 3.74, "dipole_e_Å": 0.99}], "positions_Å": {"the reaction's top": "Cu92 5.09 1.25 12.16; Hf137 7.25 -0.42 17.09; C138 6.73 -2.41 18.49; C139 6.39 -1.26 19.25; C140 5.29 -0.63 18.61; C141 4.95 -1.41 17.47; C142 5.83 -2.50 17.40; H143 7.54 -3.09 18.70; H144 6.89 -0.92 20.14; H145 4.80 0.27 18.94; H146 4.13 -1.20 16.79; H147 5.83 -3.26 16.63; C148 9.93 0.82 18.21; N149 8.49 0.83 18.10; C150 7.90 1.83 18.97; H151 10.25 0.68 19.25; H152 10.37 0.02 17.62; H153 10.36 1.77 17.86; H154 8.14 1.65 20.03; H155 8.27 2.84 18.72; H156 6.81 1.85 18.87; C157 6.87 2.39 15.56; N158 6.34 1.03 15.71; C159 5.31 0.77 14.92; H160 6.07 3.13 15.67; H161 7.66 2.58 16.28; H162 7.29 2.51 14.55; H163 5.84 0.30 13.39; H164 4.80 -0.18 15.02; H165 4.71 1.61 14.55; C166 8.84 -2.98 15.81; N167 8.48 -1.60 16.05; C168 9.29 -0.69 15.28; H169 8.23 -3.66 16.40; H170 8.70 -3.24 14.75; H171 9.90 -3.16 16.05; H172 9.03 0.36 15.46; H173 9.14 -0.85 14.18; H174 10.37 -0.80 15.47"}, "notes_on_the_results": {"doubts": ["Its saddle wasn't followed down to the reactants and the products.", "The search moved inhibitors by up to 2.6 Å across the face, and the energies include that. No barrier to those moves was calculated, so the layer may block more than this shows."]}}], "not_searched": ["No further reaction was searched, since in the learned potential the precursor reacts freely with the face itself."], "rates": {"celsius": [150, 250, 350], "gas_pressure_Pa": 10, "log10_collisions_with_a_site_per_second": [4.1, 4.1, 4.0], "the_whole_molecule": {"vibrations": "estimated", "entropy_of_adsorption_J_per_mol_K_at_250_C_and_1_bar": -215, "desorption": {"log10_prefactor_per_second_at_250_C": 19.1, "arrhenius_activation_energy_eV_at_250_C": {"r²SCAN+rVV10": 1.41, "rev-vdW-DF2": 1.19, "optB88-vdW": 1.57}, "log10_rate_constant_per_second": {"r²SCAN+rVV10": [2.3, 5.5, 7.7], "rev-vdW-DF2": [4.9, 7.6, 9.5], "optB88-vdW": [0.4, 4.0, 6.4], "spread": [4.5, 3.6, 3.1]}}, "log10_share_of_sites_taken_if_it_did_not_react": {"r²SCAN+rVV10": [0.0, -1.5, -3.7], "rev-vdW-DF2": [-0.8, -3.6, -5.4], "optB88-vdW": [0.0, -0.3, -2.4], "spread": [0.8, 3.3, 3.0]}}, "reactions": [{"equation": "HfCp(NMe₂)₃ → C₁₁H₂₂HfN₃* + H*, by C–H scission", "note": "By r²SCAN+rVV10 at 150 °C its H could return within a second, so its rate holds only if that H is carried off.", "vibrations": "estimated", "over_its_transition_state_from_the_bound_molecule": {"log10_prefactor_per_second_at_250_C": 12.7, "arrhenius_activation_energy_eV_at_250_C": {"r²SCAN+rVV10": 0.65, "rev-vdW-DF2": 0.61, "optB88-vdW": 0.59}, "log10_rate_constant_per_second": {"r²SCAN+rVV10": [4.9, 6.4, 7.4], "rev-vdW-DF2": [5.4, 6.8, 7.8], "optB88-vdW": [5.7, 7.0, 8.0], "spread": [0.8, 0.6, 0.6]}}, "log10_reverse_rate_constant_per_second": {"r²SCAN+rVV10": [11.0, 11.5, 11.8], "rev-vdW-DF2": [11.0, 11.4, 11.8], "optB88-vdW": [11.4, 11.8, 12.0], "spread": [0.4, 0.4, 0.2]}, "log10_chance_that_a_colliding_molecule_reacts_before_it_leaves": {"r²SCAN+rVV10": [0.0, -0.1, -0.5], "rev-vdW-DF2": [-0.1, -0.9, -1.7], "optB88-vdW": [0.0, 0.0, 0.0], "spread": [0.1, 0.9, 1.7]}, "log10_rate_per_site_per_second": {"r²SCAN+rVV10": [4.1, 4.0, 3.6], "rev-vdW-DF2": [4.0, 3.2, 2.3], "optB88-vdW": [4.1, 4.1, 4.0], "spread": [0.1, 0.9, 1.7]}}]}}, "run_times": ["annealing of the layer with the learned potential PET-MAD and D3(BJ), 2 runs (136 to 150 atoms): 372 to 388 s each on 16 vCPUs (AMD EPYC, Intel Xeon).", "search for the precursor's poses on the layer with the learned potential PET-MAD and D3(BJ), 2 runs (174 to 188 atoms): 1,037 to 1,371 s each on 16 vCPUs (AMD EPYC).", "search for the precursor's reaction in the layer with the learned potential PET-MAD and D3(BJ), 4 runs (174 to 188 atoms): 3,398 to 4,182 s each on 16 vCPUs (AMD EPYC, Intel Xeon).", "r²SCAN+rVV10 relaxation of a molecule in the DFT code, with the learned potential PET-MAD choosing the steps (38 atoms): 99 s on 16 vCPUs (AMD EPYC).", "r²SCAN+rVV10 single point of a molecule in the DFT code, with a search for lower electronic states (38 atoms): 65 s on 16 vCPUs (AMD EPYC).", "r²SCAN+rVV10 relaxation, with the learned potential PET-MAD choosing the steps, 18 runs (136 to 188 atoms): 132 to 1,595 s each on 16 vCPUs (AMD EPYC, Intel Xeon).", "anneals by molecular dynamics, and relaxations with a learned potential, and not DFT, 10 runs (174 to 188 atoms): 83 to 235 s each on one shared H100.", "a run of the DFT code that needed more memory, 25 runs (174 to 188 atoms): 435 to 5,288 s each on 16 vCPUs (AMD EPYC, Intel Xeon).", "r²SCAN+rVV10 single point, with a search for lower electronic states, 5 runs (188 atoms): 800 to 1,806 s each on 32 vCPUs (AMD EPYC, Intel Xeon).", "r²SCAN+rVV10 single point, with a search for lower electronic states, 8 runs (136 to 188 atoms): 1,202 to 6,514 s each on 16 vCPUs (AMD EPYC, Intel Xeon).", "r²SCAN+rVV10 search for a saddle in the DFT code, with the learned potential PET-MAD choosing the steps, 8 runs (174 to 188 atoms): 622 to 5,345 s each on 16 vCPUs (AMD EPYC, Intel Xeon).", "rev-vdW-DF2 single point, with a search for lower electronic states, 3 runs (136 to 150 atoms): 760 to 2,068 s each on 16 vCPUs (AMD EPYC, Intel Xeon).", "optB88-vdW single point, with a search for lower electronic states, 3 runs (136 to 150 atoms): 597 to 1,263 s each on 16 vCPUs (AMD EPYC, Intel Xeon).", "rev-vdW-DF2 single point of a molecule in the DFT code, with a search for lower electronic states (38 atoms): 35 s on 16 vCPUs (AMD EPYC).", "optB88-vdW single point of a molecule in the DFT code, with a search for lower electronic states (38 atoms): 25 s on 16 vCPUs (AMD EPYC).", "rev-vdW-DF2 single point, with a search for lower electronic states, 10 runs (174 to 188 atoms): 454 to 1,526 s each on 32 vCPUs (AMD EPYC, Intel Xeon).", "optB88-vdW single point, with a search for lower electronic states, 10 runs (174 to 188 atoms): 393 to 1,677 s each on 32 vCPUs (AMD EPYC, Intel Xeon)."]}